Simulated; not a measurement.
{"formula": "MnNiAu", "space_group": "Cmcm", "property": "Mössbauer parameters", "of": {"nucleus": "197Au"}, "method": {"name": "r²SCAN", "program": "dft", "known_error": "Those of linear gold(I) were 11 to 38% too small, and those of square-planar gold(III) up to 1.9 mm/s off, most of all where the measured one is near zero. These runs use the DFT code's usual PAW data, as the ground state did."}, "notes": ["The hyperfine field rests on the calculated magnetic order, leaves out its orbital and dipolar parts, which can be as large, and isn't given as a value. It has hardly been tested at this nucleus, and may be several times off.", "Spin–orbit coupling is left out, which can move the gradients at and beside Au. In our tests it moved some heavy elements' by next to nothing, and Bi's in Bi₂Se₃ by over half.", "The gradients are those of the magnetic state, whose order, uneven filling of the orbitals or slight distortion can give a site a gradient or an asymmetry that the structure's symmetry forbids.", "Where the asymmetry is near 1, the signs and Vzz's axis say little.", "The line was fitted to shifts from −1.47 to +2.45 mm/s, so one outside that range may be further off.", "The remaining notes are on the crystal's structure and ground state.", "r²SCAN can give a metal moments that are too large, or that the real one lacks, and can choose the wrong order.", "r²SCAN's large moments on Mn made several metals' volumes over 5% too large in our tests."], "values": {"sites": {"Au": {"isomer_shift_mm_per_s": null, "quadrupole_splitting_mm_per_s": 0.71, "Vzz_1e21_V_per_m2": 5.96, "asymmetry": 0.86, "Vzz_axis": "along a", "contact_hyperfine_field_T": null}}}, "structure": {"cell": {"a": 3.82, "b": 11.363, "c": 3.907}, "sites": [["Mn", "4c", 0, 0.1013, 0.25], ["Ni", "4c", 0, 0.7486, 0.25], ["Au", "4c", 0, 0.4094, 0.25]], "relaxed_in": "r²SCAN", "starting_structure": "a calculated one from the Alexandria database"}, "ground_state": {"method": "r²SCAN", "program": "dft", "energy_above_hull_meV_per_atom": 68, "magnetic_order": "antiferromagnetic"}, "notes_on_the_results": {"notes": ["The parameters are for atoms at rest. Velocities are for the γ ray of 77.3 keV. The splitting has the sign of eQVzz, for the ground level's tabulated quadrupole moment Q of +547 mb (Stone, IAEA, INDC(NDS)-0833, 2021).", "At Au the isomer shift comes out as +3.09 mm/s.", "At Au the calculation gives a contact hyperfine field of size 67.3 T.", "By Löwdin's projections in the DFT code, Au's d orbitals hold 9.69 electrons, and dxy + dx²−y² − (dxz + dyz)/2 − dz² is 0.00, with z along the axis of Vzz. These counts move charge from anions to cations, so they compare only between sites with like neighbours, and to about 0.03 electron. A positive imbalance makes Vzz more positive, but uneven p orbitals, which aren't counted, often outweigh it.", "The isomer shift is against a source in Pt, from the density at the nucleus by a straight line that is fitted to the measured shifts of 12 sites. It misses those by nearly a fifth of their range, so the shift isn't given as a value."]}, "run_times": {"this_property": ["r²SCAN single point with electric field gradients (12 atoms, 1,056 k-points, spin-polarised): 43 s on 16 vCPUs (Intel Xeon).", "r²SCAN single point with electric field gradients on a coarser k-mesh as a check (12 atoms, 486 k-points, spin-polarised): 93 s on 4 vCPUs (Intel Xeon).", "r²SCAN single point (12 atoms, 486 k-points, spin-polarised): 43 s on 16 vCPUs (AMD EPYC).", "Together these used 29 vCPU-minutes."]}}